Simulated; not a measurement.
{"subject": "β-Ga₂O₃ with Y on 1.67% of the Ga sites (6.3×10²⁰ cm⁻³)", "series": ["Dopants on 1.67% of the Ga sites of β-Ga₂O₃ (6.3×10²⁰ cm⁻³)", "Y on Ga in β-Ga₂O₃"], "host": {"name": "β-Ga₂O₃", "space_group": "C2/m", "conventional_vectors_ang": {"a": [12.256, 0.0, 0.005], "b": [0.0, 3.04, 0.0], "c": [-1.389, 0.0, 5.641]}, "about": "Its lattice was relaxed beforehand in our DFT code, with r²SCAN.", "conduction_edge_at": "Γ", "valence_edge_at": "a point 0.70 Å⁻¹ from Γ"}, "cell": {"about": "One neutral dopant in a periodic cell with the undoped lattice, so the dopants form an ordered array, all of them substitutional, with no pairs, clusters or compensating defects. It doesn't show whether so much can be dissolved, or how much of it would be active in a real sample. In particular, one neutral dopant can't form a negative DX centre by taking another's electron.", "formula": "Ga59O90Y", "nearest_dopants_apart_ang": 12.1, "vectors_ang": [[7.517, 7.599, -5.638], [7.517, -7.599, -5.638], [-10.868, 0.0, -5.646]]}, "structure": {"method": "r²SCAN in VASP 6.6.1 (our patched build), on a k-mesh of 3×3×3, through Γ, with our own optimiser. PBEsol first relaxed 12 starts with no symmetry in a cell of 60 atoms: the dopant on each of the 2 distinct sites, and on the best one or two, with its neighbours moved out or in, with a bond broken in either of two ways, and shaken. r²SCAN then relaxed the lowest few there, each with the symmetry that it nearly had, and the best once more with no symmetry and a bond stretched. The lowest, and up to three others that might be lower at this concentration, were then relaxed in this cell. A form with less symmetry is taken only if it's lower by about 0.03 eV. In r²SCAN, a dopant whose valence differs from the replaced atom's began with a moment, and unless one is given lost it, or was lower without it. A hybrid's own relaxation, which wasn't run, might trap a carrier that this leaves free.", "site": "Ga 4i, beside 6 O", "point_group": "m", "keeps_the_site's_symmetry": true, "dopant's_move_ang": 0.17, "bonds_ang": ["O 2.139", "O 2.151", "O 2.151", "O 2.254", "O 2.299", "O 2.299"], "the_replaced_atom's_bonds_ang": ["O 1.938", "O 1.945", "O 1.945", "O 2.012", "O 2.073", "O 2.073"], "atoms_near_the_dopant_ang": ["Y 0.000 0.000 0.000", "O 2.129 0.000 0.210", "O -0.474 1.772 1.123", "O -0.474 -1.772 1.123", "O -2.056 0.000 -0.923", "O 0.121 -1.640 -1.606", "O 0.121 1.641 -1.606", "O 1.064 0.000 2.925", "Ga -0.019 3.117 -0.173", "Ga -0.019 -3.117 -0.173", "Ga 0.098 1.586 2.846", "Ga 0.098 -1.585 2.846", "Ga -1.770 -1.535 -2.273", "Ga -1.770 1.535 -2.273", "Ga -3.334 0.000 0.431", "Ga 3.009 -1.566 0.486", "Ga 3.009 1.567 0.486", "O -2.761 0.000 2.191", "O 2.449 0.000 -2.563", "Ga 1.472 -1.537 -2.876", "Ga 1.472 1.537 -2.876", "O 1.908 3.030 0.190", "O 1.908 -3.030 0.190", "O -1.372 0.000 -3.413", "O -1.931 3.068 -0.866", "O -1.931 -3.068 -0.866"]}, "lattice_strain": {"method": "r²SCAN in VASP 6.6.1 (our patched build): the doped cell's stress, less the undoped cell's and corrected for the plane waves' cutoff and the forces left on its atoms, over the host's stiffness. This is the strain that would free the cell, to first order, averaged over the dopant's orientations. It includes the free carriers' own effect. The bands below are at the undoped lattice, and the gap's further change is the undoped host's under this strain, in r²SCAN.", "known_error": "Against measured lattices, for 17 dopants in Si, Ge, diamond, GaAs, GaSb and two oxides, the median error in the strain over the dopants' density was 0.25 Å³, or 9%, with every sign right, which passed our check. In those oxides, Nb's in SrTiO₃ was 1% too large, and Sn's in In₂O₃ 37% too small. It has no layered host.", "mean_linear_strain_percent": 0.27, "by_axis_percent": {"along a": 0.321, "along b": 0.347, "normal to a and b": 0.143}, "linear_strain_over_the_dopants'_density_ang3": 4.26, "gap's_further_change_eV": -0.064}, "bands": {"method": "Each method is a self-consistent run in VASP 6.6.1 (our patched build) on the structure above, with a Gaussian smearing of 0.08 eV and no spin–orbit coupling. Our own script unfolds its orbitals by projecting them on the host's Bloch states. A doped cell's band edge is where most of the weight of the host's edge state has gone, so the dopant's own states may lie in the gap beyond it. Where the dopant splits degenerate states, an edge or valley is the mean of those that fold onto one k-point of the cell. Changes are from the same cell with no dopant, and an edge's own shift is against the mean potential at the cores of the host's atoms beyond the dopant's neighbours. A share on an atom is that of the weight within all the atoms' spheres. Carriers count as free where over half of their orbital (or 35%, if that gives a whole number of them) lies on the host's few states nearest the edge, or nearly all on its nearest dozen, and the edge itself holds some. Two filled orbitals that share one such state evenly count as one. The plane waves reach 430 eV, with the PAW files Ga_d_GW, O_GW and Y_sv. The array folds host states near the conduction edge onto each other, and the dopant's self-consistent potential mixes them. The scattering potential is the root-mean-square matrix element between those that first become nearly level, about 0.92 eV from the edge and 0.56 Å⁻¹ apart, times the cell's volume. Where a second band is nearly level at the same wavevector, the mean includes the element with it too, which may be zero by symmetry. In the Born approximation the rate of scattering between them goes as its square. It isn't a mobility, and says nothing of scattering between other states. It's left out where the dopant mixes them strongly with further levels.", "known_error": "For 11 isovalent dopants in tetrahedral hosts and In₂O₃, HSE06's change of gap, with the lattice free, always had the measured sign, and a median error of 0.02 eV, or 18% (15 to 34% in the meta-GGAs). It missed our check on the differences between one host's dopants. In our tests on F in ZnO and Al in Si, a cutoff of 620 eV with finer grids moved the meta-GGAs' change of gap, Fermi level and mass by at most 1%. For Al in 54 atoms of Si, a finer k-mesh moved HSE06's by 3%, 1% and under 1%. The array's shape matters. For 147 dopants in two shapes of cell, scaled to one concentration, r²SCAN's change of gap differed by a median of 0.012 eV (28% of it), and for one in ten by over 0.04 eV, or more than its own size. ", "r²SCAN, a meta-GGA": {"k_mesh": "3×3×3, through Γ", "spin": "It was run without spin.", "outcome": "It gives no free carriers.", "undoped_gap_eV": 2.964, "gap_change_eV": 0.069, "conduction_edge": {"shift_eV": 0.063, "weight_kept_percent": 97, "on_the_dopant_percent": 0.4}, "valence_edge": {"shift_eV": -0.006, "weight_kept_percent": 98, "on_the_dopant_percent": 0.1}, "gap_between_the_cell's_filled_and_empty_bands_at_the_k_points_run_eV": 3.031, "conduction_band_at_the_level_that_one_electron_for_each_dopant_would_reach": {"slope_over_the_undoped_band's": 0.99, "with_only_the_seven_nearest_put_down_to_the_array": 0.99, "with_the_array's_own_slowing": 0.99, "weight_kept_percent": 97, "on_the_dopant_percent": 0.3, "on_the_replaced_atom_when_undoped_percent": 0.9}, "scattering_potential_for_electrons_eV_ang3": 27.0}, "TASK, a meta-GGA made for band gaps": {"k_mesh": "3×3×3, through Γ", "spin": "It was run without spin.", "outcome": "It gives no free carriers.", "undoped_gap_eV": 4.06, "gap_change_eV": 0.066, "conduction_edge": {"shift_eV": 0.06, "weight_kept_percent": 97, "on_the_dopant_percent": 0.3}, "valence_edge": {"shift_eV": -0.007, "weight_kept_percent": 98, "on_the_dopant_percent": 0.2}, "gap_between_the_cell's_filled_and_empty_bands_at_the_k_points_run_eV": 4.124, "conduction_band_at_the_level_that_one_electron_for_each_dopant_would_reach": {"slope_over_the_undoped_band's": 1.0, "with_only_the_seven_nearest_put_down_to_the_array": 0.99, "with_the_array's_own_slowing": 0.99, "weight_kept_percent": 97, "on_the_dopant_percent": 0.3, "on_the_replaced_atom_when_undoped_percent": 0.9}, "scattering_potential_for_electrons_eV_ang3": 32.0}, "LAK, a meta-GGA made for gaps and bonding": {"k_mesh": "3×3×3, through Γ", "spin": "It was run without spin.", "outcome": "It gives no free carriers.", "undoped_gap_eV": 3.245, "gap_change_eV": 0.07, "conduction_edge": {"shift_eV": 0.063, "weight_kept_percent": 97, "on_the_dopant_percent": 0.4}, "valence_edge": {"shift_eV": -0.007, "weight_kept_percent": 98, "on_the_dopant_percent": 0.2}, "gap_between_the_cell's_filled_and_empty_bands_at_the_k_points_run_eV": 3.313, "conduction_band_at_the_level_that_one_electron_for_each_dopant_would_reach": {"slope_over_the_undoped_band's": 0.99, "with_only_the_seven_nearest_put_down_to_the_array": 0.99, "with_the_array's_own_slowing": 0.99, "weight_kept_percent": 97, "on_the_dopant_percent": 0.3, "on_the_replaced_atom_when_undoped_percent": 0.9}, "scattering_potential_for_electrons_eV_ang3": 27.0}, "no_result": {"HSE06": "It wasn't run in this cell."}, "agreement": "The methods agree on the number of free carriers. At the undoped lattice the gap widens in r²SCAN, TASK and LAK."}, "run_times": ["PBEsol relaxation of a doped cell in VASP, 12 runs (60 atoms): 315 to 853 s each on 8 vCPUs (AMD EPYC).", "r²SCAN relaxation of a doped cell in VASP, 4 runs (60 to 150 atoms): 1,484 to 8,064 s each on 32 vCPUs (AMD EPYC, Intel Xeon).", "r²SCAN bands of the doped cell in VASP (150 atoms): 2,783 s on 32 vCPUs (Intel Xeon).", "r²SCAN bands of the undoped cell in VASP (150 atoms): 3,555 s on 32 vCPUs (AMD EPYC).", "TASK bands of the doped cell in VASP (150 atoms): 4,255 s on 32 vCPUs (AMD EPYC).", "TASK bands of the undoped cell in VASP (150 atoms): 3,076 s on 32 vCPUs (Intel Xeon).", "LAK bands of the doped cell in VASP (150 atoms): 3,206 s on 32 vCPUs (AMD EPYC).", "LAK bands of the undoped cell in VASP (150 atoms): 3,774 s on 32 vCPUs (AMD EPYC).", "r²SCAN stress of the doped cell in VASP (150 atoms): 3,567 s on 32 vCPUs (AMD EPYC).", "r²SCAN stress of the undoped cell in VASP (150 atoms): 4,655 s on 32 vCPUs (AMD EPYC)."]}